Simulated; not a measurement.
{"formula": "Ba5Fe3F19", "space_group": "I4/m", "property": "electric field gradients and quadrupole couplings", "method": {"name": "r²SCAN+U (U = 2.5 eV on Fe)", "program": "dft", "known_error": "In our tests on 74 crystals, none a known magnet or with a U, 83 quadrupole couplings lay typically 10% from the measured ones, but small ones can be far off, and in four salts with nearly degenerate d orbitals Fe's Mössbauer splittings were mostly 1.6 to 3 times too large."}, "notes": ["The gradients are for atoms at rest. Vzz is the tensor's principal value of largest size. A coupling is the size of eQVzz/h, for the isotope's tabulated quadrupole moment Q (Stone, IAEA, INDC(NDS)-0833, 2021). A site's number counts its element's sites in the structure's order.", "The gradients are those of the magnetic state, whose order, uneven filling of the orbitals or slight distortion can give a site a gradient or an asymmetry that the structure's symmetry forbids. Where it makes a site's atoms differ, the largest is given. An NQR line leaves out the hyperfine field of that order, which would split it.", "The remaining notes are on the crystal's structure and ground state.", "In our tests on five chlorides and bromides, the gap in r²SCAN with a U was up to 1.5 eV too narrow. We have tested no fluoride, whose gap may be several eV too narrow.", "r²SCAN+U can choose the wrong magnetic order, or give one to a crystal that really has none."], "caution": "The crystal's structure or ground state is in some doubt; see the notes after the results.", "structure": {"cell": {"a": 14.827, "c": 7.717}, "sites": [["Ba", "4d", 0, 0.5, 0.25], ["Ba", "8h", 0.0535, 0.2158, 0], ["Ba", "8h", 0.2554, 0.4241, 0], ["Fe", "4e", 0, 0, 0.2517], ["Fe", "8h", 0.1779, 0.6589, 0], ["F", "2a", 0, 0, 0], ["F", "2b", 0, 0, 0.5], ["F", "8h", 0.0757, 0.3825, 0], ["F", "8h", 0.1152, 0.5442, 0], ["F", "8h", 0.2308, 0.2451, 0], ["F", "16i", 0.0531, 0.8821, 0.2353], ["F", "16i", 0.0905, 0.6977, 0.1743], ["F", "16i", 0.1025, 0.243, 0.3309]], "relaxed_in": "r²SCAN+U (U = 2.5 eV on Fe)", "starting_structure": "a guess, made by putting other elements into another crystal's structure, and relaxing or resizing it with learned potentials"}, "values": {"sites": {"Ba1": {"Vzz_1e21_V_per_m2": -10.1, "asymmetry": 0.0, "Vzz_axis": "along c", "isotope": "137Ba", "quadrupole_coupling_size_MHz": 57.8, "highest_NQR_line_MHz": 28.9}, "Ba2": {"Vzz_1e21_V_per_m2": 6.93, "asymmetry": 0.21, "Vzz_axis": "at right angles to c", "isotope": "137Ba", "quadrupole_coupling_size_MHz": 39.6, "highest_NQR_line_MHz": 19.9}, "Ba3": {"Vzz_1e21_V_per_m2": -6.13, "asymmetry": 0.6, "Vzz_axis": "along c", "isotope": "137Ba", "quadrupole_coupling_size_MHz": 35.0, "highest_NQR_line_MHz": 18.5}, "Fe1": {"Vzz_1e21_V_per_m2": 3.92, "asymmetry": 0.0}, "Fe2": {"Vzz_1e21_V_per_m2": 1.41, "asymmetry": 0.16}, "F1": {"Vzz_1e21_V_per_m2": 10.1, "asymmetry": 0.0}, "F2": {"Vzz_1e21_V_per_m2": 10.5, "asymmetry": 0.0}, "F3": {"Vzz_1e21_V_per_m2": -1.47, "asymmetry": 0.35}, "F4": {"Vzz_1e21_V_per_m2": 4.2, "asymmetry": 0.05}, "F5": {"Vzz_1e21_V_per_m2": 6.08, "asymmetry": 0.39}, "F6": {"Vzz_1e21_V_per_m2": 5.58, "asymmetry": 0.39}, "F7": {"Vzz_1e21_V_per_m2": 6.18, "asymmetry": 0.13}, "F8": {"Vzz_1e21_V_per_m2": 6.14, "asymmetry": 0.13}}}, "ground_state": {"method": "r²SCAN+U", "program": "dft", "energy_above_hull_meV_per_atom": 0, "magnetic_order": "antiferromagnetic", "kind_of_order_is_decided_in_this_method": false}, "notes_on_the_results": {"notes": ["The remaining notes are on the crystal's structure and ground state.", "The magnetic order is undecided, since the lowest states are too close to rank with confidence."]}, "run_times": {"this_property": ["r²SCAN+U single point with electric field gradients (54 atoms, 45 k-points, spin-polarised): 2.5 min on 16 vCPUs (AMD EPYC)."]}}